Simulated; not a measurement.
{"material": "GaN with Zr on 12.5% of the cation sites and compensating vacancies on 4.17% of the cation sites, stress-free", "series": ["Wurtzites with 6 Zr on cation sites and 2 cation vacancies, in a cell of 48 formula units, stress-free: the host changes", "GaN with 6 X on cation sites and 2 cation vacancies, in a cell of 48 formula units, stress-free: the element X changes", "GaN with 3n Zr on cation sites and n cation vacancies, in a cell of 48 formula units, stress-free: the number n changes"], "method": "Plane-wave PAW DFT in our DFT code, with static nuclei, in a neutral periodic cell of 48 formula units, Ga40Zr6N48. Structures were searched with the learned potential PET-MAD, which also proposed the steps, and relaxed on r²SCAN+rVV10's forces at the k-point (¼, ¼, ¼). Values in r²SCAN, PBEsol and LDA are each relaxed again in that functional, on its own lattice, and HSE06's are single points on the r²SCAN+rVV10 structures. Energies, gaps and charges are taken on four k-points that include Γ, after a search for lower electronic states, which also tries spin in the main method, and in the others if the gap is narrow. A gap is between the last filled and the first empty level there, a defect's included. The smooth cutoff is centred at 570 eV, or 510 eV in HSE06. The cell's size and c/a are free, and it keeps its hexagonal or cubic shape. The cations are in one fixed quasi-random arrangement. Coordinations are Hoppe's effective ones, with their weighted bond lengths. PET-MAD tried each compensating vacancy or guest anion on each site in turn, separately in each stress-free phase. The layered structure is the wurtzite's own cell, relaxed with each column's mean buckling held at zero, so it needn't be a minimum. Rock salt and zinc blende have a quasi-random arrangement of their own. Two cells' levels are lined up by the mean electrostatic potential at their N atoms. There is no vibrational, surface or interface energy.", "known_errors": ["The checks against measurements give mean differences, for r²SCAN+rVV10 unless another method is named. Our marks were set beforehand. A value's is in brackets, and changes between compositions or stresses have to be within 50% of their size, with 80% going the right way.", "The lattice constant a, against AlScN and GaScN films: 0.8% off on 13 values (mark 1%); the changes are 31% off; 9 of 9 go the right way. This met our marks.", "The ratio c/a, against AlScN, AlBN, GaScN and ZnMgO films: 0.9% off on 20 values (mark 1.5%); the changes are 33% off; 12 of 12 go the right way. This met our marks.", "The HSE06 gap, against AlScN, AlBN, AlYN and ZnMgO films: 12% off on 13 values (mark 10%); the changes are 39% off; 7 of 8 go the right way. This missed our marks.", "The dopant's share past which rock salt is lower than wurtzite, against where it first appears in films: 33% off on 4 values (mark 25%). This missed our marks. It's 49% against 35 to 40% in AlScN, 37% against 58% in ZnMgO, and 19% against 30% in AlCrN.", "Other dopants weren't checked, nor the effects of vacancies or strain.", "VASP's r²SCAN+rVV10 differs by 1% on 7 energies (of 339 meV per formula unit on average).", "In undoped crystals, on 33 energies (of 350 meV per formula unit on average), the differences from the RPA are 3% for r²SCAN+rVV10, 5% for r²SCAN, 9% for PBEsol, 6% for LDA and 4% for HSE06.", "A doped cell's stress-free phases are searched twice, the second time harder. So a lower form may remain.", "Another quasi-random arrangement of the dopants changed 36 energies between phases by 5% on average, and 27 meV per formula unit at most."], "energy_over_the_wurtzite_phase_meV_per_formula_unit": {"layered hexagonal (held flat)": {"r²SCAN+rVV10": 309.6, "r²SCAN": 315.8, "PBEsol": 289.9, "LDA": 300.5, "HSE06": 309.3, "methods_agree_on_the_sign": "yes"}, "rock salt": {"r²SCAN+rVV10": 583.3, "r²SCAN": 635.2, "PBEsol": 549.8, "LDA": 556.3, "HSE06": 640.9, "methods_agree_on_the_sign": "yes"}, "zinc blende": {"r²SCAN+rVV10": 42.9, "r²SCAN": 45.1, "PBEsol": 41.9, "LDA": 40.4, "HSE06": 53.6, "methods_agree_on_the_sign": "yes"}}, "lowest_of_these": {"r²SCAN+rVV10": "wurtzite", "r²SCAN": "wurtzite", "PBEsol": "wurtzite", "LDA": "wurtzite", "HSE06": "wurtzite"}, "changes": {"from": "GaN, stress-free", "the layered hexagonal (held flat) phase's energy over the wurtzite phase's, in meV per formula unit": {"r²SCAN+rVV10": -180.6, "r²SCAN": -179.6, "PBEsol": -178.2, "LDA": -186.5, "HSE06": -180.4, "methods_agree_on_the_sign": "yes"}, "the rock salt phase's energy over the wurtzite phase's, in meV per formula unit": {"r²SCAN+rVV10": -308.0, "r²SCAN": -311.9, "PBEsol": -310.7, "LDA": -324.3, "HSE06": -314.2, "methods_agree_on_the_sign": "yes"}, "the zinc blende phase's energy over the wurtzite phase's, in meV per formula unit": {"r²SCAN+rVV10": 29.2, "r²SCAN": 31.1, "PBEsol": 30.3, "LDA": 29.6, "HSE06": 34.7, "methods_agree_on_the_sign": "yes"}, "the wurtzite phase's gap, in eV": {"r²SCAN+rVV10": -0.39, "r²SCAN": -0.41, "PBEsol": -0.38, "LDA": -0.42, "HSE06": -0.41, "methods_agree_on_the_sign": "yes"}, "the wurtzite phase's last filled and first empty levels, in eV": {"HSE06": [0.35, -0.06]}}, "phases": {"wurtzite": {"search": "PET-MAD relaxed 171 starts, of which 166 kept this phase, and r²SCAN+rVV10 refined 4.", "r²SCAN+rVV10": {"a_A": 3.241, "c_A": 5.162, "c_over_a": 1.593, "mean_u": 0.3878, "least_and_most_buckling_of_a_column_A": [0.07, 0.66], "volume_per_cation_site_A3": 23.48, "by_element": {"Ga": {"coordination": 4.0, "bond_A": 1.949, "bader_charge_e": 1.66}, "Zr": {"coordination": 4.0, "bond_A": 2.072, "bader_charge_e": 2.32}, "N": {"coordination": 3.8, "bond_A": 1.96, "bader_charge_e": -1.67}}}, "r²SCAN": {"a_A": 3.249, "c_A": 5.176}, "PBEsol": {"a_A": 3.245, "c_A": 5.168}, "LDA": {"a_A": 3.216, "c_A": 5.122}, "gap_eV": {"r²SCAN+rVV10": 1.98, "r²SCAN": 1.95, "PBEsol": 1.51, "LDA": 1.71, "HSE06": 2.85}, "lowest_sites_found": [{"what": "cation vacancy", "bonded_sites": ["N", "N", "N", "N"], "nearest_dopant_A": 3.2, "nearest_vacancy_A": 4.5}, {"what": "cation vacancy", "bonded_sites": ["N", "N", "N", "N"], "nearest_dopant_A": 3.2, "nearest_vacancy_A": 4.5}]}, "layered hexagonal (held flat)": {"r²SCAN+rVV10": {"a_A": 3.355, "c_A": 4.709, "c_over_a": 1.403, "mean_u": 0.5, "least_and_most_buckling_of_a_column_A": [0.0, 0.0], "volume_per_cation_site_A3": 22.96, "by_element": {"Ga": {"coordination": 3.6, "bond_A": 1.949, "bader_charge_e": 1.69}, "Zr": {"coordination": 4.4, "bond_A": 2.089, "bader_charge_e": 2.34}, "N": {"coordination": 3.5, "bond_A": 1.966, "bader_charge_e": -1.7}}}, "r²SCAN": {"a_A": 3.357, "c_A": 4.748}, "PBEsol": {"a_A": 3.361, "c_A": 4.707}, "LDA": {"a_A": 3.333, "c_A": 4.661}, "gap_eV": {"r²SCAN+rVV10": 1.94, "r²SCAN": 1.92, "PBEsol": 1.49, "LDA": 1.71, "HSE06": 2.74}, "last_filled_and_first_empty_levels'_shifts_from_the_wurtzite_phase_eV": {"HSE06": [0.06, -0.04]}}, "rock salt": {"search": "PET-MAD relaxed 171 starts, of which 167 kept this phase, and r²SCAN+rVV10 refined 18.", "r²SCAN+rVV10": {"a_A": 4.281, "volume_per_cation_site_A3": 19.62, "by_element": {"Zr": {"coordination": 5.8, "bond_A": 2.184, "bader_charge_e": 2.4}, "Ga": {"coordination": 5.7, "bond_A": 2.104, "bader_charge_e": 1.73}, "N": {"coordination": 5.5, "bond_A": 2.116, "bader_charge_e": -1.74}}}, "r²SCAN": {"a_A": 4.291}, "PBEsol": {"a_A": 4.287}, "LDA": {"a_A": 4.25}, "gap_eV": {"r²SCAN+rVV10": 2.16, "r²SCAN": 2.15, "PBEsol": 1.61, "LDA": 1.65, "HSE06": 2.9}, "last_filled_and_first_empty_levels'_shifts_from_the_wurtzite_phase_eV": {"HSE06": [-0.24, -0.19]}, "lowest_sites_found": [{"what": "cation vacancy", "bonded_sites": ["N", "N", "N", "N", "N", "N"], "nearest_dopant_A": 3.0, "nearest_vacancy_A": 3.0}, {"what": "cation vacancy", "bonded_sites": ["N", "N", "N", "N", "N", "N"], "nearest_dopant_A": 3.0, "nearest_vacancy_A": 3.0}]}, "zinc blende": {"search": "PET-MAD relaxed 179 starts, of which 179 kept this phase, and r²SCAN+rVV10 refined 10.", "r²SCAN+rVV10": {"a_A": 4.536, "volume_per_cation_site_A3": 23.34, "by_element": {"Zr": {"coordination": 3.9, "bond_A": 2.082, "bader_charge_e": 2.33}, "Ga": {"coordination": 4.0, "bond_A": 1.948, "bader_charge_e": 1.64}, "N": {"coordination": 3.7, "bond_A": 1.959, "bader_charge_e": -1.66}}}, "r²SCAN": {"a_A": 4.547}, "PBEsol": {"a_A": 4.542}, "LDA": {"a_A": 4.501}, "gap_eV": {"r²SCAN+rVV10": 1.75, "r²SCAN": 1.73, "PBEsol": 1.31, "LDA": 1.48, "HSE06": 2.58}, "last_filled_and_first_empty_levels'_shifts_from_the_wurtzite_phase_eV": {"HSE06": [0.07, -0.2]}, "lowest_sites_found": [{"what": "cation vacancy", "bonded_sites": ["N", "N", "N", "N"], "nearest_dopant_A": 3.2, "nearest_vacancy_A": 3.2}, {"what": "cation vacancy", "bonded_sites": ["N", "N", "N", "N"], "nearest_dopant_A": 3.2, "nearest_vacancy_A": 3.2}]}}, "r²SCAN+rVV10_structure_of_the_wurtzite_phase": {"cell_A": [[9.724, 0.0, 0.0], [0.0, 11.228, 0.0], [0.0, 0.0, 10.324]], "fractional_positions": {"Ga": "0.9986 0.0004 0.0016; 0.1663 0.2500 0.0015; 0.0024 0.1633 0.2523; 0.1598 0.4153 0.2454; 0.9945 0.9990 0.5023; 0.1636 0.2500 0.5038; 0.9999 0.1669 0.7529; 0.1669 0.4141 0.7552; 0.0022 0.5019 0.9997; 0.1650 0.7492 0.0010; 0.9995 0.6692 0.2534; 0.1597 0.9177 0.2458; 0.0032 0.5009 0.5059; 0.1549 0.7511 0.4974; 0.9960 0.6676 0.7526; 0.1604 0.9206 0.7561; 0.3319 0.0025 0.0054; 0.5015 0.2502 0.0083; 0.3361 0.1739 0.2473; 0.5108 0.2417 0.4968; 0.3305 0.1616 0.7570; 0.3375 0.4991 0.0196; 0.4929 0.7536 0.9943; 0.3215 0.6794 0.2550; 0.4966 0.9227 0.2481; 0.5058 0.9190 0.7547; 0.6671 0.0002 0.0027; 0.8337 0.2448 0.9990; 0.6624 0.1590 0.2500; 0.6711 0.9968 0.5009; 0.8368 0.2461 0.5060; 0.6714 0.1595 0.7542; 0.8425 0.4160 0.7579; 0.6623 0.4994 0.9967; 0.8351 0.7524 0.0020; 0.8350 0.9189 0.2525; 0.6846 0.5036 0.5123; 0.8303 0.7494 0.5036; 0.6734 0.6744 0.7574; 0.8353 0.9169 0.7522", "Zr": "0.3344 0.9973 0.4945; 0.5043 0.4095 0.7240; 0.3467 0.4952 0.4420; 0.3342 0.6700 0.7287; 0.8250 0.4121 0.2498; 0.6561 0.6709 0.2501", "N": "0.9976 0.0016 0.1897; 0.1637 0.2504 0.1901; 0.0014 0.1636 0.4425; 0.1544 0.4095 0.4371; 0.9986 0.0032 0.6916; 0.1665 0.2482 0.6936; 0.0013 0.1658 0.9408; 0.1696 0.4175 0.9458; 0.0002 0.5049 0.1886; 0.1580 0.7543 0.1890; 0.9955 0.6641 0.4423; 0.1521 0.9135 0.4348; 0.0049 0.5004 0.6955; 0.1516 0.7600 0.6883; 0.9985 0.6671 0.9407; 0.1655 0.9170 0.9439; 0.3249 0.0031 0.1958; 0.5035 0.2344 0.1891; 0.3335 0.1790 0.4393; 0.5240 0.4101 0.4973; 0.3317 0.9961 0.6977; 0.5007 0.2271 0.6908; 0.3316 0.1675 0.9435; 0.4962 0.4164 0.9381; 0.3227 0.5088 0.2120; 0.4788 0.7609 0.1841; 0.3182 0.6721 0.4471; 0.5085 0.9341 0.4311; 0.3234 0.4917 0.6752; 0.5099 0.7551 0.7136; 0.3288 0.6627 0.9403; 0.4985 0.9222 0.9442; 0.6693 0.9938 0.1895; 0.8337 0.2362 0.1876; 0.6766 0.1635 0.4406; 0.8410 0.4119 0.4516; 0.6715 0.9980 0.6908; 0.8337 0.2505 0.6950; 0.6677 0.1656 0.9408; 0.8355 0.4143 0.9473; 0.6680 0.5043 0.1813; 0.8405 0.7556 0.1901; 0.6843 0.6554 0.4398; 0.8343 0.9143 0.4416; 0.6865 0.5090 0.7033; 0.8364 0.7530 0.6929; 0.6667 0.6699 0.9492; 0.8338 0.9175 0.9407"}}, "run_times": ["one phase's search with PET-MAD, and its r²SCAN+rVV10 relaxations in our DFT code, 6 runs (94 atoms): 301 to 1,466 s each on 8 vCPUs (AMD EPYC).", "one route's r²SCAN+rVV10 relaxations and elastic bands in our DFT code, with starts and steps from PET-MAD (94 atoms): 677 s on 8 vCPUs (AMD EPYC).", "r²SCAN+rVV10 single points in our DFT code, with a search for lower electronic states and Bader charges (94 atoms): 495 s on 16 vCPUs (AMD EPYC).", "the phases, bands and saddle relaxed again in r²SCAN, in our DFT code, with steps from PET-MAD (94 atoms): 849 s on 8 vCPUs (AMD EPYC).", "r²SCAN single points in our DFT code, with a search for lower electronic states (94 atoms): 266 s on 16 vCPUs (AMD EPYC).", "the phases, bands and saddle relaxed again in PBEsol, in our DFT code, with steps from PET-MAD (94 atoms): 580 s on 8 vCPUs (AMD EPYC).", "PBEsol single points in our DFT code, with a search for lower electronic states (94 atoms): 62 s on 16 vCPUs (AMD EPYC).", "the phases, bands and saddle relaxed again in LDA, in our DFT code, with steps from PET-MAD (94 atoms): 367 s on 8 vCPUs (AMD EPYC).", "LDA single points in our DFT code, with a search for lower electronic states (94 atoms): 49 s on 16 vCPUs (AMD EPYC).", "HSE06 single points in our DFT code, with a search for lower electronic states (94 atoms): 49 s on one H200."]}